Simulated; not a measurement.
{"material": "amorphous Mg₀.₆Ga₀.₄O₁.₂ on GaSb", "family": "amorphous insulators on silicon, germanium and other cubic channels", "design": {"channel": "GaSb", "host": "Mg", "guest": "Ga", "share": 0.4, "nitrogen": 0}, "what": "one cell of amorphous Mg₀.₆Ga₀.₄O₁.₂", "formula": "Ga24Mg36O72", "method": "Quenched from the melt with the learned potential PET-MAD, which also gave the vibrations, and relaxed with its cell in r²SCAN (our DFT code). The gap with vibrations is from one snapshot, so its difference from the gap at rest is noisy. A gap is at Γ. It passes over one filled level for every 20 anions, and up to as many empty ones that are spread over fewer than ten atoms. The optical permittivity is from r²SCAN in VASP.", "check_against_measurements": {"summary": "This method failed its check, against internal photoemission from one group on 12 channels and photoemission from seven groups on silicon. Between channels, a change in the insulator's conduction edge over the channel's valence edge was 0.68 eV off (root mean square), where 0.5 was allowed and predicting no change gives 0.70. A change of insulator was 0.69 eV off for electrons, against 0.64, and 0.87 for holes, against 0.92. Without silica, both were about twice as far off as predicting no change. Against internal photoemission, the conduction edges of insulators other than silica lay 0.5 eV too low on silicon, on average, and 0.5 eV too high on germanium. Barriers for holes were 0.7 eV too high on average, and Al₂O₃'s and HfO₂'s on silicon 0.9 to 2.3 eV too high. Nine of the alloy channels weren't compared, SiGe among them. The channel's gap, which the barrier for electrons subtracts, is unchecked, as are the density, the permittivity and the bonds.", "properties": {}}, "caveats": ["By our own rule, a cell is partly crystallised if its cations' strongest Bragg peak is over half a perfect crystal's. Glassy ones have 0.15 to 0.4 of it, and some lie between.", "The hybrid's gaps of these glasses can miss those of real films by about 2 eV either way. Silica's is 9.9 eV against a measured 8.9 (Afanas'ev and Stesmans, 2000)."], "quench_ps": 14.4, "partly_crystallised": false, "density_g_cm3": 3.864, "optical_permittivity_zz": 3.079, "gap_ev": {"r2scan": 2.953, "hse06": 4.026, "dielectric_dependent_pbe0": 5.481, "dielectric_dependent_pbe0_with_vibrations": 5.223}, "cations": {"Ga": {"anions_around": 4.125, "median_bond_angstrom": 1.856}, "Mg": {"anions_around": 4.722, "median_bond_angstrom": 2.03}}, "largest_force_left_ev_angstrom": 0.039, "structure_from_learned_potential": {"lattice_angstrom": [[11.679, 0.0, 0.0], [0.0, 11.679, 0.0], [0.0, 0.0, 11.679]], "sites_fractional": [["O", 0.5727, 0.2412, 0.6819], ["Ga", 0.5184, 0.0766, 0.3496], ["Ga", 0.2143, 0.3205, 0.43], ["Mg", 0.8289, 0.83, 0.123], ["O", 0.1911, 0.5885, 0.6551], ["O", 0.4016, 0.427, 0.6695], ["O", 0.8018, 0.7677, 0.7203], ["O", 0.0093, 0.9136, 0.9684], ["Ga", 0.8658, 0.7031, 0.4569], ["O", 0.5781, 0.4215, 0.4637], ["Mg", 0.5925, 0.571, 0.5582], ["O", 0.9099, 0.5222, 0.1115], ["O", 0.2433, 0.2975, 0.1116], ["Mg", 0.3264, 0.7755, 0.8313], ["O", 0.6051, 0.9219, 0.5912], ["O", 0.7514, 0.2654, 0.3075], ["Mg", 0.9177, 0.8694, 0.6477], ["Mg", 0.0359, 0.7402, 0.9787], ["Ga", 0.1363, 0.5296, 0.7879], ["O", 0.074, 0.5859, 0.9192], ["O", 0.9591, 0.2735, 0.2063], ["O", 0.7511, 0.9353, 0.0081], ["Mg", 0.6344, 0.2571, 0.1838], ["O", 0.6099, 0.1287, 0.9195], ["O", 0.9271, 0.7283, 0.309], ["Ga", 0.1661, 0.7491, 0.6227], ["O", 0.0547, 0.7984, 0.7198], ["O", 0.8721, 0.7302, 0.9979], ["Ga", 0.6817, 0.6328, 0.2987], ["Mg", 0.596, 0.961, 0.9347], ["Ga", 0.0942, 0.9043, 0.8368], ["Mg", 0.7729, 0.6074, 0.0372], ["O", 0.7147, 0.717, 0.1727], ["Mg", 0.5255, 0.6866, 0.8981], ["Mg", 0.6465, 0.0111, 0.1581], ["O", 0.9723, 0.0038, 0.733], ["Ga", 0.388, 0.8976, 0.0399], ["Mg", 0.4117, 0.47, 0.828], ["O", 0.3097, 0.7929, 0.6622], ["Ga", 0.5283, 0.233, 0.8401], ["O", 0.7604, 0.4962, 0.3057], ["O", 0.6389, 0.9759, 0.3269], ["Mg", 0.0959, 0.0783, 0.3939], ["Ga", 0.7091, 0.3367, 0.6675], ["Mg", 0.8517, 0.571, 0.7115], ["O", 0.7617, 0.2941, 0.8073], ["O", 0.3068, 0.4098, 0.3315], ["Mg", 0.0584, 0.1973, 0.9266], ["O", 0.3756, 0.1967, 0.8152], ["Ga", 0.8641, 0.1517, 0.2481], ["O", 0.1194, 0.9272, 0.3171], ["O", 0.4092, 0.7379, 0.0204], ["O", 0.3581, 0.0669, 0.3739], ["Mg", 0.7914, 0.8199, 0.8884], ["O", 0.2703, 0.9046, 0.1392], ["Ga", 0.3219, 0.0973, 0.5239], ["Mg", 0.8456, 0.1686, 0.5075], ["Ga", 0.202, 0.4127, 0.0088], ["Mg", 0.8363, 0.3887, 0.1862], ["Mg", 0.4401, 0.8553, 0.578], ["O", 0.8999, 0.151, 0.9154], ["Mg", 0.5501, 0.7288, 0.1225], ["O", 0.6883, 0.495, 0.6902], ["O", 0.9166, 0.9595, 0.1841], ["O", 0.9987, 0.4587, 0.7364], ["O", 0.5077, 0.3783, 0.2023], ["O", 0.9633, 0.1986, 0.6219], ["O", 0.5379, 0.7109, 0.6306], ["O", 0.0866, 0.1105, 0.0762], ["Ga", 0.0892, 0.0984, 0.6782], ["Mg", 0.1263, 0.7532, 0.3209], ["O", 0.9144, 0.5948, 0.5522], ["O", 0.423, 0.5851, 0.4764], ["Mg", 0.856, 0.1383, 0.7551], ["O", 0.5303, 0.3809, 0.903], ["Ga", 0.9885, 0.6179, 0.2074], ["O", 0.4082, 0.0274, 0.6385], ["O", 0.1306, 0.2425, 0.7504], ["O", 0.2809, 0.6796, 0.2738], ["O", 0.2486, 0.4285, 0.8558], ["O", 0.7004, 0.6972, 0.4422], ["O", 0.5213, 0.6316, 0.2688], ["O", 0.0848, 0.5438, 0.3129], ["O", 0.1161, 0.7221, 0.4805], ["O", 0.0527, 0.3577, 0.9855], ["Mg", 0.5623, 0.4427, 0.0615], ["O", 0.7547, 0.0952, 0.627], ["Mg", 0.0735, 0.5571, 0.5016], ["O", 0.1666, 0.0646, 0.5437], ["Mg", 0.0958, 0.9457, 0.1271], ["Ga", 0.2302, 0.5264, 0.2523], ["Mg", 0.9416, 0.915, 0.3414], ["O", 0.793, 0.3277, 0.5357], ["O", 0.4092, 0.9377, 0.8842], ["O", 0.7599, 0.1347, 0.1293], ["Ga", 0.1081, 0.2316, 0.1723], ["O", 0.246, 0.5354, 0.0963], ["O", 0.5431, 0.1627, 0.4793], ["O", 0.4035, 0.8447, 0.4108], ["O", 0.8287, 0.5298, 0.8864], ["O", 0.1078, 0.3904, 0.5208], ["Mg", 0.8956, 0.0291, 0.0271], ["Ga", 0.9598, 0.4816, 0.9541], ["Ga", 0.3453, 0.0452, 0.788], ["O", 0.6202, 0.8171, 0.8486], ["Mg", 0.6925, 0.4401, 0.8702], ["O", 0.7148, 0.3611, 0.0617], ["Ga", 0.4072, 0.6971, 0.3706], ["Ga", 0.6012, 0.0878, 0.6057], ["Ga", 0.648, 0.7992, 0.6939], ["O", 0.403, 0.6294, 0.8097], ["O", 0.0865, 0.7285, 0.1441], ["O", 0.3144, 0.256, 0.5401], ["Mg", 0.3689, 0.6031, 0.6416], ["Ga", 0.0345, 0.3335, 0.651], ["Mg", 0.4757, 0.3185, 0.56], ["O", 0.5359, 0.9075, 0.0909], ["Mg", 0.381, 0.2668, 0.2067], ["O", 0.6084, 0.5909, 0.0026], ["Mg", 0.2859, 0.3083, 0.7206], ["Mg", 0.2506, 0.7116, 0.0825], ["Mg", 0.2958, 0.9282, 0.3054], ["O", 0.9246, 0.0881, 0.3817], ["Ga", 0.7195, 0.3808, 0.4087], ["Mg", 0.6903, 0.8772, 0.4496], ["O", 0.1894, 0.0245, 0.7916], ["O", 0.5112, 0.1445, 0.2073], ["Mg", 0.4714, 0.4729, 0.3406], ["Mg", 0.7544, 0.2168, 0.9677], ["O", 0.8616, 0.8622, 0.4856], ["O", 0.1655, 0.2127, 0.3245], ["O", 0.1919, 0.7947, 0.9211]]}, "structure_after_r2scan": {"lattice_angstrom": [[11.877, 0.27, 0.032], [0.27, 11.799, 0.104], [0.032, 0.104, 11.355]], "sites_fractional": [["O", 0.575, 0.2411, 0.6836], ["Ga", 0.5161, 0.0766, 0.3468], ["Ga", 0.2141, 0.3216, 0.431], ["Mg", 0.8304, 0.8255, 0.1394], ["O", 0.1812, 0.5894, 0.6487], ["O", 0.3929, 0.4205, 0.6668], ["O", 0.8051, 0.782, 0.7227], ["O", 0.0123, 0.9127, 0.971], ["Ga", 0.8634, 0.7074, 0.4546], ["O", 0.5759, 0.4216, 0.4739], ["Mg", 0.5847, 0.5771, 0.5688], ["O", 0.9134, 0.5187, 0.1193], ["O", 0.2464, 0.2994, 0.1166], ["Mg", 0.3278, 0.7679, 0.8275], ["O", 0.6082, 0.9344, 0.595], ["O", 0.7578, 0.2623, 0.3202], ["Mg", 0.9161, 0.88, 0.6485], ["Mg", 0.0386, 0.74, 0.9779], ["Ga", 0.1306, 0.5279, 0.7851], ["O", 0.0715, 0.584, 0.9211], ["O", 0.9564, 0.2602, 0.1979], ["O", 0.7475, 0.931, 0.0127], ["Mg", 0.6402, 0.2563, 0.1944], ["O", 0.6125, 0.1214, 0.9194], ["O", 0.9146, 0.7323, 0.2971], ["Ga", 0.1604, 0.7512, 0.6165], ["O", 0.0533, 0.8026, 0.7191], ["O", 0.8785, 0.7283, 0.008], ["Ga", 0.6792, 0.6353, 0.3], ["Mg", 0.5914, 0.956, 0.9326], ["Ga", 0.096, 0.9056, 0.8347], ["Mg", 0.7761, 0.6082, 0.0411], ["O", 0.7101, 0.7164, 0.1678], ["Mg", 0.5326, 0.6742, 0.8781], ["Mg", 0.6411, 0.0146, 0.15], ["O", 0.9763, 0.0094, 0.7321], ["Ga", 0.3883, 0.8916, 0.0358], ["Mg", 0.4075, 0.4621, 0.8287], ["O", 0.3046, 0.7811, 0.6529], ["Ga", 0.5248, 0.2286, 0.8451], ["O", 0.7531, 0.4953, 0.3046], ["O", 0.636, 0.9752, 0.3231], ["Mg", 0.0935, 0.083, 0.3918], ["Ga", 0.6991, 0.3439, 0.6724], ["Mg", 0.8494, 0.5597, 0.7103], ["O", 0.7603, 0.2958, 0.811], ["O", 0.3108, 0.4096, 0.3379], ["Mg", 0.057, 0.1962, 0.9288], ["O", 0.3765, 0.1922, 0.8158], ["Ga", 0.8705, 0.1356, 0.2389], ["O", 0.1224, 0.9314, 0.3133], ["O", 0.4132, 0.734, 0.0113], ["O", 0.3584, 0.0714, 0.3659], ["Mg", 0.7894, 0.8137, 0.8952], ["O", 0.2705, 0.8959, 0.1361], ["Ga", 0.3175, 0.0952, 0.5207], ["Mg", 0.8481, 0.1844, 0.497], ["Ga", 0.2017, 0.4122, 0.0096], ["Mg", 0.8383, 0.3839, 0.1905], ["Mg", 0.4362, 0.8543, 0.58], ["O", 0.9014, 0.1507, 0.9189], ["Mg", 0.5522, 0.7286, 0.1128], ["O", 0.6807, 0.5008, 0.7004], ["O", 0.9145, 0.968, 0.1859], ["O", 0.9975, 0.4577, 0.7399], ["O", 0.511, 0.3796, 0.2109], ["O", 0.966, 0.2053, 0.6168], ["O", 0.5456, 0.7244, 0.6385], ["O", 0.1064, 0.112, 0.0752], ["Ga", 0.0897, 0.1009, 0.6775], ["Mg", 0.1384, 0.7588, 0.3132], ["O", 0.912, 0.5949, 0.5503], ["O", 0.4276, 0.5921, 0.4817], ["Mg", 0.8599, 0.1461, 0.752], ["O", 0.5271, 0.3741, 0.9096], ["Ga", 0.9912, 0.6196, 0.2068], ["O", 0.3956, 0.0166, 0.636], ["O", 0.1297, 0.2406, 0.753], ["O", 0.2845, 0.6729, 0.2748], ["O", 0.2454, 0.4266, 0.8523], ["O", 0.7011, 0.7042, 0.4416], ["O", 0.5226, 0.6328, 0.2672], ["O", 0.088, 0.5419, 0.3141], ["O", 0.101, 0.7283, 0.4735], ["O", 0.057, 0.3565, 0.9904], ["Mg", 0.5635, 0.4438, 0.0673], ["O", 0.7656, 0.1006, 0.6191], ["Mg", 0.0704, 0.5604, 0.4996], ["O", 0.1667, 0.0634, 0.5412], ["Mg", 0.1011, 0.9511, 0.1216], ["Ga", 0.2324, 0.5254, 0.2531], ["Mg", 0.9493, 0.9173, 0.3473], ["O", 0.7926, 0.3398, 0.5447], ["O", 0.4101, 0.9329, 0.8781], ["O", 0.7542, 0.1339, 0.1309], ["Ga", 0.1108, 0.234, 0.1703], ["O", 0.2503, 0.5329, 0.0927], ["O", 0.5395, 0.1635, 0.477], ["O", 0.3997, 0.8463, 0.4072], ["O", 0.8303, 0.5289, 0.8896], ["O", 0.1105, 0.395, 0.5245], ["Mg", 0.8862, 0.0186, 0.018], ["Ga", 0.9621, 0.482, 0.9584], ["Ga", 0.3411, 0.0448, 0.7874], ["O", 0.6228, 0.8094, 0.8568], ["Mg", 0.6955, 0.4415, 0.8841], ["O", 0.7161, 0.361, 0.0651], ["Ga", 0.4093, 0.7007, 0.3674], ["Ga", 0.6164, 0.0955, 0.6012], ["Ga", 0.6536, 0.8097, 0.696], ["O", 0.4036, 0.6196, 0.8026], ["O", 0.0916, 0.7242, 0.1455], ["O", 0.3121, 0.2508, 0.5428], ["Mg", 0.3518, 0.5918, 0.6375], ["Ga", 0.034, 0.3344, 0.6515], ["Mg", 0.4713, 0.3129, 0.5593], ["O", 0.5303, 0.9075, 0.0925], ["Mg", 0.3877, 0.2731, 0.206], ["O", 0.6155, 0.583, 0.995], ["Mg", 0.2817, 0.305, 0.7207], ["Mg", 0.2549, 0.708, 0.0764], ["Mg", 0.2964, 0.9363, 0.3008], ["O", 0.9288, 0.0857, 0.3847], ["Ga", 0.7153, 0.3839, 0.4123], ["Mg", 0.6914, 0.881, 0.4499], ["O", 0.1887, 0.0241, 0.7957], ["O", 0.5153, 0.1502, 0.2022], ["Mg", 0.4715, 0.4763, 0.3465], ["Mg", 0.7526, 0.2159, 0.97], ["O", 0.8595, 0.8634, 0.4842], ["O", 0.1587, 0.219, 0.3291], ["O", 0.193, 0.7882, 0.9179]]}, "run_times": ["r²SCAN and HSE06 on the channel's crystal in our DFT code (8 atoms): 64 s on 16 vCPUs (AMD EPYC).", "melt, quench and vibrations of the glass with PET-MAD, 6 runs (132 atoms): 2,598 to 3,046 s each on 4 vCPUs (AMD EPYC).", "r²SCAN relaxation of the glass in our DFT code, 6 runs (132 atoms): 172 to 951 s each on 16 vCPUs (AMD EPYC, Intel Xeon).", "levels of the glass in our DFT code, once with HSE06 and twice with dielectric-dependent PBE0, 6 runs (132 atoms): 370 to 1,791 s each on 16 vCPUs (AMD EPYC, Intel Xeon).", "melt and quench of the insulator on the channel with PET-MAD, 10 runs (298 atoms): 902 to 1,756 s each on 16 vCPUs (AMD EPYC, Intel Xeon).", "r²SCAN relaxation of the stack in our DFT code, 10 runs (298 atoms): 430 to 1,107 s each on 16 vCPUs (AMD EPYC, Intel Xeon)."]}